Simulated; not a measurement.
{"formula": "Ti3VSn2N2", "space_group": "P3m1", "property": "magnetic ground state among collinear orders", "method": {"name": "r²SCAN", "program": "dft", "known_error": "On metals of V to Ni other than oxides and halides in our tests, it told rightly whether a magnet has a net moment or is an antiferromagnet in 82 of 96, made strong magnets' net moments 14% too large on average, and gave moments to 13 of 22 that have no magnetic order. Its competing phases and elements may have used any of our builds. Put on one zero, their energies agreed within 0.13 meV per atom in nine of ten, but about one magnetic run in fifty ended in another state."}, "notes": ["The moments are spins alone, and a site's is that within a sphere whose radius is about 0.4 of its atom's shortest bond.", "A label such as Ti1 counts that element's sites, in the structure's order.", "The values with spin–orbit coupling rest on a further run, with no atom moved and the spins started along c. All the others leave it out.", "Plain r²SCAN's moments in the antiferromagnetic metals that we tested were about right where the measured ones are large, but 1 to 2 μB too high where those are about 2 μB or less. Plain r²SCAN also gives moments, small or large, to many metals that have no magnetic order."], "caution": "Some of these results are doubtful; see the notes after them.", "values": {"magnetic_order": "antiferromagnetic", "kind_of_order_is_decided_in_this_method": true, "net_moment_μB_per_formula_unit": 0.0, "site_moments_μB": {"Ti1": [0.06, -0.06, 0.0], "Ti3": [0.03, -0.03, 0.0], "V": [0.91, -0.91, 0.0]}, "with_spin_orbit": {"sizes_of_spin_moments_μB": {"V": {"from": 0.03, "to": 0.91}}}, "without_it_on_the_same_k_points": {"sizes_of_spin_moments_μB": {"V": {"from": 0.03, "to": 0.91}}}, "list_of_orders": [{"order": "spins opposed in 2/3 of the V–V pairs at 3.16 Å and half at 13.24 Å (0.7 μB on V)", "energy_meV_per_magnetic_atom": -14.8}, {"order": "spins opposed in 1/3 of the V–V pairs at 3.16 Å and none at 13.24 Å (0.8 μB on V)", "energy_meV_per_magnetic_atom": -14.0}, {"order": "spins opposed in 2/3 of the V–V pairs at 3.16 Å and none at 13.24 Å (0.7 μB on V)", "energy_meV_per_magnetic_atom": -13.1}, {"order": "spins opposed in 1/3 of the V–V pairs at 3.16 Å and half at 13.24 Å (0.8 μB on V)", "energy_meV_per_magnetic_atom": -11.9}, {"order": "parallel spins (1.0 μB on V)", "energy_meV_per_magnetic_atom": 0}]}, "structure": {"cell": {"a": 3.156, "c": 13.185}, "sites": [["Ti", "1a", 0, 0, 0], ["Ti", "1a", 0, 0, 0.3503], ["Ti", "1b", "1/3", "2/3", 0.5086], ["V", "1b", "1/3", "2/3", 0.8524], ["Sn", "1a", 0, 0, 0.6843], ["Sn", "1b", "1/3", "2/3", 0.1758], ["N", "1c", "2/3", "1/3", 0.4297], ["N", "1c", "2/3", "1/3", 0.923]], "relaxed_in": "r²SCAN", "starting_structure": "a calculated one, made by putting other elements into a structure from the Materials Project or the Crystallography Open Database and relaxing it with the learned potential PET-OMat"}, "ground_state": {"method": "r²SCAN", "program": "dft", "energy_above_hull_meV_per_atom": 67}, "notes_on_the_results": {"notes": ["By their coarse meshes of k-points, the list's energies can be several meV off.", "Spins are opposed in all of the V–V pairs at 3.16 Å.", "This is the lowest state found from 11 collinear starts. The list's distances and energies, per magnetic atom, are from rougher runs with fewer k-points, on the structure relaxed from parallel spins. The order that ends lowest has all at 3.16 Å opposed. With the two compared states relaxed and with the full k-points, this state lies 16.8 meV per magnetic atom below parallel spins. The list leaves out further states, from −9.6 up. The atoms that count as magnetic here are half of the V.", "In its magnetic order, a distortion shifts atoms by up to 0.02 Å, which is averaged out in the structure that is given."]}}